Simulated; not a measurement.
{"formula": "Fr2ReCl6", "space_group": "Fm-3m", "property": "band gap", "method": {"name": "HSE06, without phonons or spin–orbit coupling", "program": "dft", "known_error": "In our one test on a magnet of a 4d or 5d metal HSE06's gap was about 2 eV wider than the measured one, and in 44 magnetic insulators of 3d metals it missed by 0.7 eV on average."}, "notes": ["Whether the gap is direct is judged in the zone of the magnetic cell, which is twice as large as the crystal's primitive cell and folds its bands.", "Excitations within a partly filled d shell can absorb light far below this gap.", "Spin–orbit coupling, which is left out, may change this gap.", "The remaining notes are on the crystal's structure and ground state.", "Nearly all the compounds of Fr from which the hull is built are copies of like elements' compounds, so a missing competing phase is likelier than usual.", "The magnetic orders were compared without spin–orbit coupling, which is strong on Re, and can change which is lowest.", "r²SCAN+rVV10 can choose the wrong magnetic order, or give one to a crystal that really has none."], "values": {"band_gap_eV": 3.02, "gap_type": "indirect", "least_direct_gap_eV": 3.09, "band_gap_with_spin_orbit_eV": null}, "structure": {"cell": {"a": 10.328}, "sites": [["Fr", "8c", 0.25, 0.25, 0.25], ["Re", "4a", 0, 0, 0], ["Cl", "24e", 0.2295, 0, 0]], "relaxed_in": "r²SCAN+rVV10", "starting_structure": "a guess, made by putting other elements into another crystal's structure, with its cell estimated from like compounds, by learned potentials and a fit to DFT's volumes"}, "ground_state": {"method": "r²SCAN+rVV10", "program": "dft", "energy_above_hull_meV_per_atom": 0, "band_gap_eV": 1.92, "band_gap_with_spin_orbit_eV": 1.79, "magnetic_order": "antiferromagnetic"}, "notes_on_the_results": {"notes": ["HSE06 with spin–orbit coupling isn't set up here for magnets. The change that the coupling makes in r²SCAN+rVV10 would leave a gap of 2.89 eV, but what it does to this partly filled shell there needn't hold in HSE06."]}, "run_times": {"this_property": ["HSE06 single point with band energies (18 atoms, 8 k-points, bands at 4 k-points, spin-polarised): 25 s on 32 vCPUs (Intel Xeon)."]}}